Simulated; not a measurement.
{"formula": "BaCaSn2O6", "space_group": "Pmn2_1", "property": "electronic permittivity and Born charges", "method": {"name": "HSE06 perturbation theory, with the ions held, on the structure from r²SCAN", "program": "dft", "known_error": "In our tests of HSE06 on 19 crystals without moments, the electronic permittivity was typically 2% from the measured one, and at worst 35% too low."}, "notes": ["The indices and the reflectance, at normal incidence, hold well below the gap and above the vibrations, and the polarisability is by Clausius and Mossotti's relation. A single permittivity is a mean over directions, and the single index and the reflectance follow from the mean electronic permittivity. The principal indices are listed lowest first, and the birefringence is their spread.", "Tensors have x along a and y in the plane of a and b, and a Born tensor is that of the atom at its site's listed position, with a row for each direction of the field. An element's sites are numbered in the structure's order.", "The structure's stability wasn't tested in HSE06.", "The values leave out spin–orbit coupling.", "The remaining notes are on the crystal's structure and ground state.", "The gap of an oxide of Zn, Cd, In or tetravalent Sn in r²SCAN is often half the real one."], "values": {"electronic_permittivity": 3.97, "refractive_index": 1.99, "principal_refractive_indices": [1.987, 1.994, 1.994], "birefringence": 0.007, "reflectance_below_the_gap": 0.11, "electronic_polarisability_Å3_per_formula_unit": 15.9, "electronic_permittivity_tensor": [[3.95, 0, 0], [0, 3.98, 0], [0, 0, 3.97]], "born_charges_e": [{"site": "Ba", "mean": 2.7, "tensor": [[2.63, 0, 0], [0, 2.63, 0.08], [0, 0.06, 2.84]]}, {"site": "Ca", "mean": 2.47, "tensor": [[2.44, 0, 0], [0, 2.49, -0.1], [0, -0.09, 2.47]]}, {"site": "Sn", "mean": 4.38, "tensor": [[4.37, -0.11, 0.23], [-0.04, 4.41, 0.12], [-0.34, -0.12, 4.37]]}, {"site": "O1", "mean": -2.34, "tensor": [[-3.16, 0, 0], [0, -1.73, 0.05], [0, 0.04, -2.13]]}, {"site": "O2", "mean": -2.3, "tensor": [[-3.08, 0, 0], [0, -1.92, -0.08], [0, -0.05, -1.89]]}, {"site": "O3", "mean": -2.3, "tensor": [[-1.85, 0.03, -0.1], [0.01, -2.57, -0.63], [-0.12, -0.59, -2.47]]}, {"site": "O4", "mean": -2.35, "tensor": [[-1.93, -0.12, -0.07], [-0.1, -2.58, 0.64], [-0.09, 0.65, -2.54]]}]}, "structure": {"cell": {"a": 8.077, "b": 5.786, "c": 5.717}, "sites": [["Ba", "2a", 0, 0.2429, 0], ["Ca", "2a", 0, 0.702, 0.4816], ["Sn", "4b", 0.2489, 0.7552, 0.998], ["O", "2a", 0, 0.2803, 0.5459], ["O", "2a", 0, 0.7591, 0.9039], ["O", "4b", 0.2039, 0.9614, 0.2895], ["O", "4b", 0.2177, 0.4923, 0.2402]], "relaxed_in": "r²SCAN", "starting_structure": "a calculated one from the Open Quantum Materials Database"}, "ground_state": {"method": "r²SCAN", "program": "dft", "energy_above_hull_meV_per_atom": 46, "magnetic_order": "none"}, "run_times": {"this_property": ["HSE06 single point (20 atoms, 3×3×3 k-mesh): 12 s on 16 vCPUs (AMD EPYC).", "HSE06 DFPT permittivity and Born charges with their ground state (20 atoms, 3×3×3 k-mesh, further k-points of its own for the field's response): 70 s on 16 vCPUs (AMD EPYC).", "Together these used 22 vCPU-minutes."]}}